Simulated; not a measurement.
{"formula": "Rb2K2P3", "space_group": "Cmcm", "property": "refractive index and optical absorption", "method": {"name": "r²SCAN+rVV10 by independent particles, moved to HSE06's gap, without excitons, local fields, phonons or spin–orbit coupling", "program": "dft", "known_error": "We have no test on magnets, and in our tests on 54 other crystals with direct gaps over 1.2 eV, it missed the refractive index measured below the gap by 3% on average."}, "notes": ["The onsets share the error of HSE06's gap. We have no test on such magnets, and in our tests on 44 magnetic insulators of 3d metals HSE06 missed the measured gap by 0.7 eV on average.", "The remaining notes are on the crystal's structure and ground state.", "r²SCAN+rVV10 can choose the wrong magnetic order, or give one to a crystal that really has none."], "caution": "Some of these results are doubtful; see the notes after them.", "structure": {"cell": {"a": 5.017, "b": 11.744, "c": 14.953}, "sites": [["Rb", "8f", 0, 0.3033, 0.1108], ["K", "4a", 0, 0, 0], ["K", "4c", 0, 0.0138, 0.25], ["P", "4c", 0, 0.7016, 0.25], ["P", "8f", 0, 0.3945, 0.6253]], "relaxed_in": "r²SCAN+rVV10", "starting_structure": "a calculated one, made by putting other elements into a structure from the Materials Project or the Crystallography Open Database and relaxing it with the learned potential PET-OMat"}, "values": {"refractive_index_at_long_wavelengths": 2.63, "electronic_permittivity": 6.98, "refractive_index_at_589_nm": 2.66, "refractive_index_at_589_nm_by_polarisation": {"along a": 1.68, "along b": 2.46, "along c": 3.83}, "birefringence_at_long_wavelengths": 0.669, "birefringence_at_589_nm": 2.157, "abbe_number": null, "onset_of_direct_absorption_at_1_per_μm_eV": 0.95, "onset_above_band_gap_eV": 0.24, "onset_of_direct_absorption_at_10_per_μm_eV": 1.0, "direct_absorption_at_589_nm_per_μm": 9.2, "efficiency_of_an_ideal_solar_cell_0.5_μm_thick_by_direct_absorption_percent": 19.3}, "ground_state": {"method": "r²SCAN+rVV10", "program": "dft", "energy_above_hull_meV_per_atom": 7, "magnetic_order": "antiferromagnetic"}, "notes_on_the_results": {"notes": ["Every transition is moved up by 0.43 eV, which makes the least direct gap 0.71 eV, as in HSE06. That is also its band gap.", "The transition across r²SCAN+rVV10's least direct gap is forbidden or nearly so: its Kane energy 2|p|²/m is under 0.01 eV. No transition at that point up to 3.0 eV higher has a mean Kane energy of 1 eV.", "Some polarisation reaches 1 per μm at 0.94 eV, and at 1.02 eV all of them do, a spread of 0.08 eV. By axis, it is first reached at 0.94 eV along a, 1.02 eV along b and 0.99 eV along c.", "Up to 8 eV, the mean ε₂, smoothed by 0.1 eV, has peaks of 8.9 at 1.1 eV, 4.4 at 2.2 eV, 5.3 at 3.9 eV and 5.9 at 5.6 eV.", "Light of 589 nm lies above the direct gap, so the index there is the real part of a complex one, which we haven't tested and which can change fast with the wavelength. The mean index doesn't rise from 656 nm to 486, where it is 2.47 and 2.26, so it has no Abbe number.", "The mean indices, the absorption, its onsets and the efficiency are from n and k averaged over the three principal polarisations, whose permittivities are the eigenvalues of the complex tensor. The electronic permittivity is the mean of those eigenvalues in the static limit, and so needn't be the mean index squared. At 589 nm the three polarisations have indices of 1.68, 2.46 and 3.83, and coefficients 4πk/λ of 4.9, 0.73 and 22 per μm. Where the polarisations differ much, a real film or powder can be far from their mean, depending on its grains' size and orientation.", "Sunlight (AM1.5G) offers 60.1 mA/cm² above the band gap of 0.71 eV, of which a film 500 nm thick on a mirror, with no reflection at its front, absorbs 48.9. With only the radiative loss of a perfect absorber with that gap, a film's efficiency would be 19.3%. That is as uncertain as the absorption near the edge.", "The shift exceeds the gap that it corrects, so the strength of the absorption near the edge is uncertain. Where that absorption is strong, the index is uncertain too, even at long wavelengths. In a magnet one shift for all transitions is crude, and those within an ion's own shell, which colour many such crystals, are missing. Local fields, which are strong in a molecule or a molecular ion, would lower the index most along its bonds, and can halve the birefringence.", "The remaining notes are on the crystal's structure and ground state.", "In r²SCAN+rVV10, a gap as narrow as this crystal's is often half the real one, or less."]}, "run_times": {"this_property": ["HSE06 single point with band energies, 2 runs (28 atoms, 8 k-points, spin-polarised): 50 s (bands at 5 k-points) and 51 s (bands at 6 k-points) on 32 vCPUs (Intel Xeon).", "r²SCAN+rVV10 single point with independent-particle optics (28 atoms, 48 k-points, 255 bands, k·p interpolation between the k-points, spin-polarised): 2.7 min on 16 vCPUs (Intel Xeon).", "r²SCAN+rVV10 single point with independent-particle optics (28 atoms, 48 k-points, 1 k-point for the optics, 37 empty bands, spin-polarised): 80 s on 16 vCPUs (Intel Xeon).", "Together these used 2.0 vCPU-hours."]}}